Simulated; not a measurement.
{"film": "amorphous InGaZnO₄ (cooled at 270 K/ps)", "defect": "one N in place of an O", "method": "Plane-wave PAW DFT in our DFT code, at the one k-point (¼, ¼, ¼) and at the film's own fixed lattice. r²SCAN found the structures, with the middle of a smooth cutoff at 330 eV in the searches and then at 540 eV. HSE06, DD-PBE0 and HISS are single points at those structures, at 510 eV. DD-PBE0 has 1/ε∞ = 0.279 of exact exchange, by the film's calculated ε∞, and HISS is a double range-separated hybrid. An even number of electrons was relaxed without spin, and then tested for a lower magnetic state in r²SCAN, but not in the hybrids. \"HSE06, relaxed\" is no single point, but has each structure converged again in HSE06. At each charge DFT relaxed starting structures about the site. Where a first round of those gave a form of the wanted sort, with an even number of electrons, a learned potential proposed more. The lowest form of that sort was taken, which needn't be the lowest in the cell. Where hops were searched, it then settled, step by step, into any lower minimum that it reaches with its charge kept, either over less than 0.2 eV or, if that minimum is no hop away, by a way no higher than its lowest hop. The film wasn't annealed about it. At −1 it's the ion N³⁻ at the chosen O's site, or within 2.5 Å of it. At 0 that N has one hole, and at +1 it's bonded to a neighbouring O, wherever the two then lie. A lone N with two holes, or one that is bonded to several O, wasn't searched. A single hole counts as trapped if two atoms have at least 0.45 of its spin in r²SCAN, by Hirshfeld's moments. r²SCAN tends to spread a hole, and to distort the film too little about it. It may find none where a hybrid would, and the hybrids' single points may bind one too weakly. That, or a missed form, would make the correlation energy U too low. A formation energy has the Fermi level at the same method's conduction edge, counts N from ½N₂ and O from ½O₂ at rest, and has Kumagai and Oba's correction for a charge's images. A level (q/q′) is the Fermi level at which those charges' lowest forms tie. Unless they say otherwise, levels are counted from the same method's conduction edge in the perfect cell, with its atoms at rest, so a positive one is in the band. The valence edge is that cell's highest filled level, and a level under it means that the holes would rather be in the band. Two charges' forms may lie at different places, and what is calculated from both then includes the energy of that move. A site that has no such form, as one that traps nothing, has no value. Two sites that lead to one form count once. Each quantity is over the sites that have it in all the methods shown, if there are at least four, and a method that lacks over a fifth of its sites isn't shown. Any groups are by the metals about the defect's anion, or for a level or a filling about the O that was taken out.", "film's_making": "The film is modelled by 8 cubic, periodic and stoichiometric cells of 168 atoms, with no surface and no hydrogen of their own. A learned potential cooled each from a melt, at 270 K/ps from 1,900 to 700 K, at no pressure. r²SCAN relaxed the cells to zero pressure, though a cube keeps a shear stress of about 1 GPa, and aged them: it put a vacancy (neutral, and +2) or a proton at each O, or a hydride beside each metal atom, relaxed, undid that and relaxed again, and kept any form that was over 0.04 eV lower with no O–O or metal–metal bond. A wider search can still find lower ones. A sputtered or ALD film isn't made so, and its structure may differ.", "known_errors": {"levels": "At 30 sites of ten such defects in three compositions, r²SCAN's search was repeated with up to twice the starts and other random shakes. Of their 55 forms, 51 kept their energy within 0.05 eV. The other four differed by 0.3 to 0.5 eV (20 to 35% of r²SCAN's mean gap), two each way, so a search can miss a lower form. In cells four times as large, relaxed again in r²SCAN at the lower cutoff and with no new search, 55 formation energies moved by 0.13 eV, and 39 levels by 0.12 (root mean squares; both about 9% of that gap). Those of charged added O, of two holes and of two trapped electrons moved by up to 0.5. At the same structures, 16 r²SCAN levels differed in VASP by 0.04 eV, and 47 formation energies by 0.08 (root mean squares; 3 and 6% of that gap). From each method's conduction edge, 27 two-electron levels of added O, and of N, F or Cl in an O's place, lay on average 0.60 eV higher in r²SCAN than in the RPA with G₀W₀'s edge, and 0.42 higher in HSE06 (20 and 14% of G₀W₀'s gap). DD-PBE0's and HISS's differed from the RPA's by 2 and 4% of it (root mean squares)."}, "lab_check": {"levels": "No energy or level of this defect in an amorphous film was compared with a measurement, so those and their trends with composition are unchecked. In crystals, the enthalpies of making Zn₃N₂, GaN and InN from their metals' oxides and N₂, with O₂ given off, were compared with measured ones, at 298 K and with r²SCAN's harmonic modes. HSE06's were 8% too low (0.39 eV for each N; a root mean square), which misses our bar of 0.2 eV, DD-PBE0's 8%, r²SCAN's 6% and HISS's 3%. HSE06's changes between metals were off by 22% of the measured changes, within our bar of 50%. In crystalline ZnO, the (0/−1) level's depth under the conduction edge was compared with a measured optical threshold. HSE06's was 45% too shallow (0.95 eV), which misses our bar of 0.3 eV, r²SCAN's 72%, DD-PBE0's 30% and HISS's 27%, though a threshold can overstate a level's depth. There HSE06 puts most of the neutral form's hole on N, as is observed. The level's change between oxides is unchecked. HSE06's gap of amorphous InGaZnO₄ is 21% under measured ones, and DD-PBE0's and HISS's are 8 to 9% over."}, "density_g/cm³": 5.75, "sites": "16 in 8 cells, each an O that was chosen at random, apart from its cell's others", "of_which_are_in_a_lower_form_of_their_cell,_to_which_the_defect_led,_and_needn't_be_typical": 3, "mean_gap_eV": {"r²SCAN": 1.33, "HSE06": 2.45, "DD-PBE0": 3.42, "HISS": 3.35, "HSE06, relaxed": 2.5}, "sites_with_a_form_from_r²SCAN's_search,_by_charge": {"+1": 16, "0": 16, "−1": 16}, "sites_with_both_even_charges,_by_the_stablest_at_the_conduction_edge": {"r²SCAN": {"−1": 15, "0": 1}, "HSE06": {"−1": 15, "0": 1}, "DD-PBE0": {"−1": 16}, "HISS": {"−1": 16}, "HSE06, relaxed": {"−1": 15, "0": 1}}, "the level (+1/−1) from the conduction edge, in eV": {"sites": 16, "mean": {"r²SCAN": -0.66, "HSE06": -0.85, "DD-PBE0": -1.28, "HISS": -1.28, "HSE06, relaxed": -0.88}, "standard_deviation": {"r²SCAN": 0.28, "HSE06": 0.29, "DD-PBE0": 0.29, "HISS": 0.33, "HSE06, relaxed": 0.28}, "least": {"r²SCAN": -1.06, "HSE06": -1.25, "DD-PBE0": -1.68, "HISS": -1.71, "HSE06, relaxed": -1.27}, "most": {"r²SCAN": -0.25, "HSE06": -0.42, "DD-PBE0": -0.83, "HISS": -0.76, "HSE06, relaxed": -0.45}}, "the level (+1/0) from the conduction edge, in eV": {"sites": 16, "mean": {"r²SCAN": -0.74, "HSE06": -0.77, "DD-PBE0": -1.22, "HISS": -1.34, "HSE06, relaxed": -0.8}, "standard_deviation": {"r²SCAN": 0.38, "HSE06": 0.38, "DD-PBE0": 0.38, "HISS": 0.4, "HSE06, relaxed": 0.38}, "least": {"r²SCAN": -1.38, "HSE06": -1.35, "DD-PBE0": -1.8, "HISS": -1.93, "HSE06, relaxed": -1.37}, "most": {"r²SCAN": -0.17, "HSE06": -0.21, "DD-PBE0": -0.66, "HISS": -0.63, "HSE06, relaxed": -0.26}}, "the level (0/−1) from the conduction edge, in eV": {"sites": 16, "mean": {"r²SCAN": -0.58, "HSE06": -0.93, "DD-PBE0": -1.34, "HISS": -1.23, "HSE06, relaxed": -0.96}, "standard_deviation": {"r²SCAN": 0.35, "HSE06": 0.4, "DD-PBE0": 0.41, "HISS": 0.46, "HSE06, relaxed": 0.39}, "least": {"r²SCAN": -1.17, "HSE06": -1.62, "DD-PBE0": -2.06, "HISS": -2.04, "HSE06, relaxed": -1.62}, "most": {"r²SCAN": 0.32, "HSE06": 0.1, "DD-PBE0": -0.27, "HISS": -0.04, "HSE06, relaxed": 0.05}}, "the level (+1/−1) over the valence edge, in eV": {"sites": 16, "mean": {"r²SCAN": 0.67, "HSE06": 1.59, "DD-PBE0": 2.15, "HISS": 2.06, "HSE06, relaxed": 1.62}, "standard_deviation": {"r²SCAN": 0.27, "HSE06": 0.27, "DD-PBE0": 0.28, "HISS": 0.32, "HSE06, relaxed": 0.27}, "least": {"r²SCAN": 0.17, "HSE06": 1.12, "DD-PBE0": 1.66, "HISS": 1.54, "HSE06, relaxed": 1.17}, "most": {"r²SCAN": 1.08, "HSE06": 2.03, "DD-PBE0": 2.6, "HISS": 2.61, "HSE06, relaxed": 2.05}}, "the level (+1/0) over the valence edge, in eV": {"sites": 16, "mean": {"r²SCAN": 0.6, "HSE06": 1.67, "DD-PBE0": 2.2, "HISS": 2.0, "HSE06, relaxed": 1.7}, "standard_deviation": {"r²SCAN": 0.38, "HSE06": 0.38, "DD-PBE0": 0.38, "HISS": 0.41, "HSE06, relaxed": 0.38}, "least": {"r²SCAN": -0.15, "HSE06": 1.02, "DD-PBE0": 1.54, "HISS": 1.32, "HSE06, relaxed": 1.06}, "most": {"r²SCAN": 1.24, "HSE06": 2.36, "DD-PBE0": 2.92, "HISS": 2.87, "HSE06, relaxed": 2.4}}, "the level (0/−1) over the valence edge, in eV": {"sites": 16, "mean": {"r²SCAN": 0.75, "HSE06": 1.51, "DD-PBE0": 2.09, "HISS": 2.12, "HSE06, relaxed": 1.54}, "standard_deviation": {"r²SCAN": 0.34, "HSE06": 0.38, "DD-PBE0": 0.39, "HISS": 0.45, "HSE06, relaxed": 0.38}, "least": {"r²SCAN": 0.24, "HSE06": 0.9, "DD-PBE0": 1.44, "HISS": 1.38, "HSE06, relaxed": 0.93}, "most": {"r²SCAN": 1.65, "HSE06": 2.54, "DD-PBE0": 3.15, "HISS": 3.32, "HSE06, relaxed": 2.56}}, "the correlation energy U, which is the second electron's level less the first's, in eV": {"sites": 16, "mean": {"r²SCAN": 0.15, "HSE06": -0.16, "DD-PBE0": -0.12, "HISS": 0.11, "HSE06, relaxed": -0.16}, "standard_deviation": {"r²SCAN": 0.47, "HSE06": 0.53, "DD-PBE0": 0.54, "HISS": 0.57, "HSE06, relaxed": 0.52}, "least": {"r²SCAN": -0.55, "HSE06": -1.04, "DD-PBE0": -1.04, "HISS": -0.83, "HSE06, relaxed": -1.0}, "most": {"r²SCAN": 1.14, "HSE06": 1.03, "DD-PBE0": 1.11, "HISS": 1.43, "HSE06, relaxed": 1.02}}, "the formation energy at charge +1, in eV": {"sites": 16, "mean": {"r²SCAN": 5.37, "HSE06": 5.52, "DD-PBE0": 5.98, "HISS": 6.19, "HSE06, relaxed": 5.53}, "standard_deviation": {"r²SCAN": 0.44, "HSE06": 0.47, "DD-PBE0": 0.48, "HISS": 0.53, "HSE06, relaxed": 0.46}, "least": {"r²SCAN": 4.64, "HSE06": 4.72, "DD-PBE0": 5.15, "HISS": 5.26, "HSE06, relaxed": 4.75}, "most": {"r²SCAN": 6.15, "HSE06": 6.28, "DD-PBE0": 6.76, "HISS": 7.01, "HSE06, relaxed": 6.29}}, "the formation energy at charge 0, in eV": {"sites": 16, "mean": {"r²SCAN": 4.63, "HSE06": 4.74, "DD-PBE0": 4.76, "HISS": 4.85, "HSE06, relaxed": 4.73}, "standard_deviation": {"r²SCAN": 0.18, "HSE06": 0.22, "DD-PBE0": 0.23, "HISS": 0.28, "HSE06, relaxed": 0.21}, "least": {"r²SCAN": 4.29, "HSE06": 4.32, "DD-PBE0": 4.31, "HISS": 4.3, "HSE06, relaxed": 4.35}, "most": {"r²SCAN": 4.91, "HSE06": 5.07, "DD-PBE0": 5.11, "HISS": 5.26, "HSE06, relaxed": 5.05}, "HSE06's_mean_by_the_metals": {"In2Ga": "4.67 at 4 sites", "InGaZn2": "4.84 at 4 sites"}}, "the formation energy at charge −1, in eV": {"sites": 16, "mean": {"r²SCAN": 4.05, "HSE06": 3.81, "DD-PBE0": 3.42, "HISS": 3.62, "HSE06, relaxed": 3.77}, "standard_deviation": {"r²SCAN": 0.34, "HSE06": 0.34, "DD-PBE0": 0.35, "HISS": 0.39, "HSE06, relaxed": 0.34}, "least": {"r²SCAN": 3.46, "HSE06": 3.31, "DD-PBE0": 2.94, "HISS": 3.03, "HSE06, relaxed": 3.27}, "most": {"r²SCAN": 4.9, "HSE06": 4.74, "DD-PBE0": 4.38, "HISS": 4.68, "HSE06, relaxed": 4.69}, "HSE06's_mean_by_the_metals": {"In2GaZn": "3.93 at 4 sites", "InGaZn2": "3.72 at 5 sites"}}, "the energy of filling the same site's vacancy from ½N₂, from charge 0 to −1, with electrons at the conduction edge, in eV": {"sites": 11, "mean": {"r²SCAN": 0.21, "HSE06": 0.17, "DD-PBE0": -0.29, "HISS": -0.48, "HSE06, relaxed": 0.15}, "standard_deviation": {"r²SCAN": 0.53, "HSE06": 0.54, "DD-PBE0": 0.55, "HISS": 0.59, "HSE06, relaxed": 0.54}, "least": {"r²SCAN": -0.51, "HSE06": -0.43, "DD-PBE0": -0.86, "HISS": -1.01, "HSE06, relaxed": -0.47}, "most": {"r²SCAN": 1.48, "HSE06": 1.52, "DD-PBE0": 1.09, "HISS": 1.04, "HSE06, relaxed": 1.47}, "note": "Those that have it needn't be typical."}, "the energy of filling the same site's vacancy from ½N₂, from charge +2 to −1, with electrons at the conduction edge, in eV": {"sites": 11, "mean": {"r²SCAN": 0.51, "HSE06": 0.05, "DD-PBE0": -1.22, "HISS": -1.2, "HSE06, relaxed": -0.04}, "standard_deviation": {"r²SCAN": 0.86, "HSE06": 0.94, "DD-PBE0": 0.96, "HISS": 1.08, "HSE06, relaxed": 0.93}, "least": {"r²SCAN": -0.85, "HSE06": -1.37, "DD-PBE0": -2.61, "HISS": -2.6, "HSE06, relaxed": -1.44}, "most": {"r²SCAN": 2.13, "HSE06": 1.72, "DD-PBE0": 0.49, "HISS": 0.67, "HSE06, relaxed": 1.58}, "note": "Those that have it needn't be typical."}}